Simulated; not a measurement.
{"formula": "Sr3ZnSn3", "space_group": "C2/m", "property": "orbital make-up of the electronic states", "method": {"name": "r²SCAN, with Löwdin's projections of the states", "program": "our DFT code", "known_error": "In our tests on 61 crystals, our DFT code and VASP agreed within 0.05 eV on a centre and 1 point on a share nine times in ten, but another choice of orbitals often changes a share by 10 to 60% of itself, and typically moves a centre by 0.1 eV, or by 0.3 for an early metal's d and 0.7 for a metal's p."}, "notes": ["Our DFT code projects the states on free atoms' orbitals, made orthogonal by Löwdin's method, and our own script averages over energy, so counts and shares are approximate.", "A shell's centre is the mean energy of the middle 80% of its filled states, over all its element's atoms, and its marks are the means around their 10% and 90% points. Its count includes its share of the bonds, so a formally empty shell has one too.", "In our tests against measurement (in arXiv:1505.05245 and arXiv:2007.11150), r²SCAN put the d states of Zn and Cd 1.6 to 3.2 eV too high.", "Energies are from the Fermi level, and states are counted down to −17 eV. A shell may have gaps between its marks, so its centre is a mean and needn't be a level. Weight in a distant band can pull a mark far out, and the centre too.", "Densities of states are of both spins, and are converged to about 5%, except beside narrow peaks and in dips. Those at the Fermi level are averaged over about 0.1 eV, so beside a steep edge they take in its tail.", "The rest of the states lies in shells that aren't named, such as most elements' outer s, or in no orbital, as between the atoms. Most metals' empty p shells aren't projected on, so their neighbours' counts and shares take in part of that weight.", "The empty d shell of Sr is projected on for the shares, and not for the counts.", "The d shell of Sr is wide enough to take in part of the neighbours' states, so its weight at the Fermi level can be too high.", "These states are calculated without spin–orbit coupling, which would split Sn 5p."], "structure": {"cell": {"a": 11.766, "b": 5.011, "c": 15.863, "beta": 110.84}, "sites": [["Sr", "4i", 0.0374, 0, 0.3851], ["Sr", "4i", 0.0948, 0, 0.9204], ["Sr", "4i", 0.2447, 0, 0.2299], ["Zn", "4i", 0.2589, 0, 0.6011], ["Sn", "4i", 0.3627, 0, 0.4608], ["Sn", "4i", 0.3837, 0, 0.9228], ["Sn", "4i", 0.4569, 0, 0.762]], "relaxed_in": "r²SCAN", "starting_structure": "a calculated one from the Alexandria database"}, "values": {"filled_shells": {"Zn 3d": {"electrons_per_atom": 10.0, "centre_eV": -7.77, "lower_mark_eV": -8.0, "upper_mark_eV": -7.6}, "Sn 5s": {"electrons_per_atom": 1.6, "centre_eV": -7.56, "lower_mark_eV": -9.1, "upper_mark_eV": -4.2}, "Sn 5p": {"electrons_per_atom": 3.7, "centre_eV": -2.26, "lower_mark_eV": -5.0, "upper_mark_eV": -1.0}}, "states_at_the_fermi_level_per_eV_per_atom": 0.17, "mean_states_per_eV_per_atom_in_ranges_from_the_fermi_level": {"−1.5 to 0 eV": 0.37, "−0.3 to 0 eV": 0.13, "0 to 0.3 eV": 0.46, "0 to 1.5 eV": 0.6}, "shares_at_the_fermi_level_percent": {"Sr 4d": 45, "Sn 5p": 31, "Sn 5s": 5, "the rest": 19}, "states_at_the_fermi_level_per_eV_per_atom_of_its_element": {"Sr 4d": 0.18, "Zn 3d": 0.003, "Sn 5s": 0.02, "Sn 5p": 0.13}}, "ground_state": {"method": "r²SCAN", "program": "our DFT code", "energy_above_hull_meV_per_atom": 32, "magnetic_order": "none"}, "notes_on_the_results": {"notes": ["Within 1.5 eV of the Fermi level the density of states, per eV and atom and averaged over about 0.1 eV, is highest (0.96) at the lower end of that range. Within 1.5 eV of the Fermi level it is lowest (0.10) at −0.30 eV."]}, "run_times": {"this_property": ["Our DFT code, r²SCAN single point with density of states, 2 runs (14 atoms, 8×8×8 k-mesh, 15×15×15 k-mesh for the density of states): 4.5 to 4.8 min each on 16 vCPUs (AMD EPYC).", "Of these, the runs added for the analysis of the shells (methods run: r²SCAN) used 71 vCPU-minutes.", "Of these, the runs added for the analysis of the Fermi level (methods run: r²SCAN) used 76 vCPU-minutes.", "A calculation may also rest on runs that weren't added for it."]}}